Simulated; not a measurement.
{"formula": "Cu2RhTeO6", "space_group": "P-1", "property": "refractive index and optical absorption", "method": {"name": "r²SCAN by independent particles, moved to HSE06's gap, without excitons, local fields, phonons or spin–orbit coupling", "program": "dft", "known_error": "We have no test on magnets, and in our tests on 54 other crystals with direct gaps over 1.2 eV, it missed the refractive index measured below the gap by 3% on average."}, "notes": ["The onsets share the error of HSE06's gap. In our tests on nine magnetic oxides of copper, HSE06's gap was always wider than the measured one, by 1.4 eV on average.", "Coordinates of k are in the reciprocal axes of the conventional cell.", "The remaining notes are on the crystal's structure and ground state.", "r²SCAN binds monovalent Cu in oxides too weakly against divalent Cu and the metal, by about 0.1 eV for each Cu atom in our test against measurement. So it makes Cu₂O unstable against CuO and Cu, though the real one is stable.", "r²SCAN can choose the wrong magnetic order, or give one to a crystal that really has none."], "caution": "Some of these results are doubtful; see the notes after them.", "values": {"refractive_index_at_long_wavelengths": 2.64, "electronic_permittivity": 6.96, "refractive_index_at_589_nm": 2.42, "refractive_index_at_589_nm_by_polarisation": {"at 23° from a": 2.15, "at 28° from b": 2.42, "at 27° from c": 2.7}, "birefringence_at_long_wavelengths": 0.519, "birefringence_at_589_nm": 0.549, "abbe_number": null, "onset_of_direct_absorption_at_1_per_μm_eV": 1.48, "onset_above_band_gap_eV": 0.0, "onset_of_direct_absorption_at_10_per_μm_eV": 1.59, "direct_absorption_at_589_nm_per_μm": 11, "efficiency_of_an_ideal_solar_cell_0.5_μm_thick_by_direct_absorption_percent": 32.0}, "structure": {"cell": {"a": 5.382, "b": 6.984, "c": 7.386, "alpha": 75.72, "beta": 71.65, "gamma": 71.04}, "sites": [["Cu", "2i", 0.121, 0.1923, 0.354], ["Cu", "2i", 0.3073, 0.6951, 0.7547], ["Rh", "2i", 0.2475, 0.0948, 0.9121], ["Te", "2i", 0.2643, 0.7059, 0.2549], ["O", "2i", 0.1251, 0.1675, 0.6671], ["O", "2i", 0.1638, 0.8116, 0.9863], ["O", "2i", 0.2442, 0.6942, 0.5193], ["O", "2i", 0.2981, 0.4284, 0.2613], ["O", "2i", 0.3427, 0.0042, 0.1785], ["O", "2i", 0.3475, 0.3569, 0.8514]], "relaxed_in": "r²SCAN", "starting_structure": "a calculated one from the Alexandria database"}, "ground_state": {"method": "r²SCAN", "program": "dft", "energy_above_hull_meV_per_atom": 109, "magnetic_order": "ferromagnetic"}, "notes_on_the_results": {"notes": ["Every transition is moved up by 1.14 eV, which makes the least direct gap 1.48 eV, as in HSE06. That is also its band gap, to within 0.02 eV.", "The transition across r²SCAN's least direct gap, at a point near k = (0.56, 0.41, 0.07), is weak: its Kane energy 2|p|²/m is 0.02 eV, as a mean over polarisations. No transition at that point up to 3.0 eV higher has a mean Kane energy of 1 eV.", "Some polarisation reaches 1 per μm at 1.48 eV, and at 1.61 eV all of them do, a spread of 0.13 eV. The first polarisation lies at 20° from a and the last at 26° from c, 83° apart.", "Up to 8 eV, the mean ε₂, smoothed by 0.1 eV, has peaks of 5.5 at 1.7 eV, 7.0 at 4.2 eV and 5.4 at 7.6 eV.", "Light of 589 nm lies above the direct gap, so the index there is the real part of a complex one, which we haven't tested and which can change fast with the wavelength. The mean index doesn't rise from 656 nm to 486, where it is 2.48 and 2.42, so it has no Abbe number.", "Sunlight (AM1.5G) offers 30.0 mA/cm² above the band gap of 1.47 eV, of which a film 500 nm thick on a mirror, with no reflection at its front, absorbs 29.6. With only the radiative loss of a perfect absorber with that gap, a film's efficiency would be 32.0%. That is as uncertain as the absorption near the edge.", "The shift exceeds the gap that it corrects, so the strength of the absorption near the edge is uncertain. Where that absorption is strong, the index is uncertain too, even at long wavelengths. In a magnet one shift for all transitions is crude, and those within an ion's own shell, which colour many such crystals, are missing. If p, d or f levels of Te form a band edge, spin–orbit coupling mixes them, which can brighten a weak or forbidden transition, though not one that parity forbids, and can shrink the spread between polarisations.", "The remaining notes are on the crystal's structure and ground state.", "The crystal's relaxation began in space group C2/c with 20 atoms in the primitive cell, and didn't keep that symmetry.", "Without a U, the gap in r²SCAN of a compound with moments on an open d shell can be several times too narrow."]}, "run_times": {"this_property": ["HSE06 single point with band energies (20 atoms, 36 k-points, bands at 9 k-points, spin-polarised): 79 s on 16 vCPUs (AMD EPYC).", "r²SCAN single point with independent-particle optics (20 atoms, 168 k-points, 84-point k-mesh for the optics, 174 bands, k·p interpolation between the k-points, spin-polarised): 59 s on 16 vCPUs (AMD EPYC).", "r²SCAN single point with independent-particle optics (20 atoms, 168 k-points, 1 k-point for the optics, 34 empty bands, spin-polarised): 87 s on 16 vCPUs (AMD EPYC).", "Together these used 60 vCPU-minutes."]}}